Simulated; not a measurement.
{"material": "amorphous Ta₀.₈Si₀.₂O₂.₀₆N₀.₂₃ on Si₃Ge", "family": "amorphous insulators on silicon, germanium and other cubic channels", "design": {"channel": "Si3Ge", "host": "Ta", "guest": "Si", "share": 0.2, "nitrogen": 0.1}, "what": "one cell of amorphous Ta₀.₈Si₀.₂O₂.₀₆N₀.₂₃", "formula": "Ta25N7O64Si6", "method": "Quenched from the melt with the learned potential PET-MAD, which also gave the vibrations, and relaxed with its cell in r²SCAN (our DFT code). The gap with vibrations is from one snapshot, so its difference from the gap at rest is noisy. A gap is at Γ. It passes over one filled level for every 20 anions, and up to as many empty ones that are spread over fewer than ten atoms. The optical permittivity is from r²SCAN in VASP.", "check_against_measurements": {"summary": "This method failed its check, against internal photoemission from one group on 12 channels and photoemission from seven groups on silicon. Between channels, a change in the insulator's conduction edge over the channel's valence edge was 0.68 eV off (root mean square), where 0.5 was allowed and predicting no change gives 0.70. A change of insulator was 0.69 eV off for electrons, against 0.64, and 0.87 for holes, against 0.92. Without silica, both were about twice as far off as predicting no change. Against internal photoemission, the conduction edges of insulators other than silica lay 0.5 eV too low on silicon, on average, and 0.5 eV too high on germanium. Barriers for holes were 0.7 eV too high on average, and Al₂O₃'s and HfO₂'s on silicon 0.9 to 2.3 eV too high. Nine of the alloy channels weren't compared, SiGe among them. The channel's gap, which the barrier for electrons subtracts, is unchecked, as are the density, the permittivity and the bonds.", "properties": {}}, "caveats": ["By our own rule, a cell is partly crystallised if its cations' strongest Bragg peak is over half a perfect crystal's. Glassy ones have 0.15 to 0.4 of it, and some lie between.", "The hybrid's gaps of these glasses can miss those of real films by about 2 eV either way. Silica's is 9.9 eV against a measured 8.9 (Afanas'ev and Stesmans, 2000)."], "quench_ps": 13.8, "partly_crystallised": false, "density_g_cm3": 6.448, "optical_permittivity_zz": 4.03, "gap_ev": {"r2scan": 3.44, "hse06": 4.376, "dielectric_dependent_pbe0": 5.122, "dielectric_dependent_pbe0_with_vibrations": 5.101}, "cations": {"Si": {"anions_around": 4.0, "median_bond_angstrom": 1.625}, "Ta": {"anions_around": 5.6, "median_bond_angstrom": 1.951}}, "largest_force_left_ev_angstrom": 0.023, "structure_from_learned_potential": {"lattice_angstrom": [[11.453, 0.0, 0.0], [0.0, 11.453, 0.0], [0.0, 0.0, 11.453]], "sites_fractional": [["O", 0.8696, 0.9817, 0.2945], ["Ta", 0.1282, 0.7885, 0.6925], ["Ta", 0.5555, 0.7102, 0.6506], ["O", 0.5271, 0.8484, 0.0623], ["Ta", 0.7236, 0.0262, 0.6014], ["O", 0.1225, 0.503, 0.014], ["O", 0.223, 0.6792, 0.6264], ["Si", 0.7774, 0.5326, 0.6094], ["O", 0.1348, 0.2603, 0.8321], ["O", 0.9792, 0.7621, 0.6448], ["Ta", 0.2599, 0.1353, 0.2842], ["O", 0.8399, 0.2485, 0.8275], ["O", 0.4878, 0.9589, 0.8741], ["O", 0.9074, 0.2902, 0.363], ["O", 0.3009, 0.7723, 0.2598], ["Ta", 0.4861, 0.5415, 0.0714], ["O", 0.1374, 0.4767, 0.7202], ["N", 0.3393, 0.373, 0.7481], ["Ta", 0.5492, 0.0808, 0.3323], ["O", 0.0793, 0.8971, 0.233], ["O", 0.8155, 0.4481, 0.9338], ["Ta", 0.9462, 0.2812, 0.1947], ["O", 0.2654, 0.0092, 0.1691], ["O", 0.1873, 0.0446, 0.4138], ["N", 0.7519, 0.1916, 0.5602], ["O", 0.7989, 0.8821, 0.5302], ["O", 0.9087, 0.8847, 0.0819], ["O", 0.51, 0.8651, 0.2926], ["O", 0.8525, 0.1482, 0.1557], ["O", 0.4441, 0.1871, 0.9048], ["Ta", 0.8709, 0.751, 0.1677], ["Ta", 0.2141, 0.4358, 0.1379], ["Ta", 0.4392, 0.8055, 0.9268], ["N", 0.7212, 0.8146, 0.1832], ["O", 0.6414, 0.3696, 0.8039], ["O", 0.2295, 0.5177, 0.2773], ["O", 0.5249, 0.659, 0.19], ["Ta", 0.0243, 0.9958, 0.3492], ["O", 0.6188, 0.0149, 0.4706], ["Ta", 0.3981, 0.2575, 0.0542], ["O", 0.3614, 0.6094, 0.4239], ["O", 0.6256, 0.0841, 0.7274], ["O", 0.3877, 0.089, 0.3998], ["O", 0.6438, 0.4863, 0.0846], ["O", 0.4374, 0.7751, 0.7602], ["Ta", 0.3231, 0.4494, 0.4015], ["Si", 0.1073, 0.2171, 0.9634], ["O", 0.0365, 0.8622, 0.4544], ["O", 0.9976, 0.2718, 0.0298], ["Ta", 0.9081, 0.2274, 0.5114], ["Ta", 0.9036, 0.7688, 0.49], ["O", 0.903, 0.7223, 0.327], ["Ta", 0.8853, 0.0973, 0.8667], ["O", 0.8607, 0.0221, 0.7272], ["N", 0.5495, 0.7363, 0.4944], ["Ta", 0.2181, 0.8499, 0.1516], ["O", 0.5065, 0.6473, 0.9508], ["O", 0.8426, 0.613, 0.0837], ["Ta", 0.6029, 0.3159, 0.5019], ["O", 0.4555, 0.5711, 0.654], ["O", 0.0787, 0.3774, 0.2102], ["N", 0.6126, 0.2226, 0.3649], ["O", 0.4201, 0.0168, 0.6586], ["O", 0.8373, 0.4459, 0.7056], ["Ta", 0.7879, 0.9969, 0.1431], ["Ta", 0.1721, 0.3207, 0.6847], ["O", 0.9653, 0.0814, 0.4928], ["O", 0.081, 0.1419, 0.258], ["Si", 0.5736, 0.7959, 0.1843], ["O", 0.2424, 0.1786, 0.6075], ["Ta", 0.4137, 0.7661, 0.4012], ["Si", 0.5289, 0.9798, 0.7423], ["O", 0.518, 0.2678, 0.6338], ["Si", 0.7809, 0.3795, 0.8172], ["Ta", 0.2891, 0.0278, 0.5599], ["Ta", 0.1847, 0.6551, 0.9738], ["O", 0.6371, 0.0393, 0.194], ["O", 0.6165, 0.8812, 0.6828], ["O", 0.7077, 0.443, 0.5222], ["O", 0.0433, 0.0882, 0.9251], ["Ta", 0.4829, 0.309, 0.7978], ["O", 0.4781, 0.4019, 0.4306], ["N", 0.2318, 0.2571, 0.0479], ["Ta", 0.301, 0.5387, 0.7047], ["O", 0.8643, 0.6081, 0.5296], ["N", 0.2875, 0.8073, 0.9949], ["O", 0.0208, 0.2954, 0.6098], ["O", 0.4252, 0.1628, 0.1878], ["Si", 0.7828, 0.4858, 0.0649], ["O", 0.3137, 0.579, 0.0726], ["O", 0.2712, 0.2954, 0.3233], ["O", 0.7797, 0.035, 0.9701], ["O", 0.3324, 0.8707, 0.4904], ["O", 0.6948, 0.6236, 0.6803], ["O", 0.8374, 0.3974, 0.1596], ["O", 0.2486, 0.4257, 0.5411], ["O", 0.1083, 0.7413, 0.8463], ["O", 0.2963, 0.6051, 0.8494], ["O", 0.4659, 0.3954, 0.957], ["O", 0.0995, 0.7268, 0.0979], ["O", 0.3966, 0.3995, 0.1551], ["O", 0.182, 0.9425, 0.6591]]}, "structure_after_r2scan": {"lattice_angstrom": [[11.643, 0.063, -0.133], [0.063, 11.401, 0.06], [-0.133, 0.06, 11.281]], "sites_fractional": [["O", 0.877, 0.9675, 0.3063], ["Ta", 0.1226, 0.7973, 0.6599], ["Ta", 0.5553, 0.7126, 0.6544], ["O", 0.5405, 0.8425, 0.0635], ["Ta", 0.7269, 0.0312, 0.6077], ["O", 0.1265, 0.5152, 0.9969], ["O", 0.2218, 0.6848, 0.6109], ["Si", 0.7613, 0.5328, 0.6077], ["O", 0.1365, 0.2636, 0.8345], ["O", 0.9736, 0.733, 0.6462], ["Ta", 0.2568, 0.1345, 0.2827], ["O", 0.8399, 0.253, 0.8301], ["O", 0.4967, 0.9614, 0.8798], ["O", 0.9161, 0.3024, 0.3657], ["O", 0.3027, 0.7738, 0.2554], ["Ta", 0.484, 0.5396, 0.0719], ["O", 0.1418, 0.4807, 0.7158], ["N", 0.3415, 0.3778, 0.745], ["Ta", 0.5471, 0.0785, 0.3314], ["O", 0.0863, 0.8923, 0.2457], ["O", 0.8049, 0.4575, 0.9291], ["Ta", 0.9511, 0.2755, 0.1975], ["O", 0.2552, 0.0148, 0.161], ["O", 0.1898, 0.044, 0.4155], ["N", 0.7523, 0.1961, 0.5601], ["O", 0.8026, 0.8872, 0.5393], ["O", 0.9001, 0.8741, 0.0923], ["O", 0.5061, 0.8659, 0.293], ["O", 0.8513, 0.1431, 0.1782], ["O", 0.4377, 0.1869, 0.9025], ["Ta", 0.8641, 0.7422, 0.1828], ["Ta", 0.2122, 0.4421, 0.1251], ["Ta", 0.4448, 0.8082, 0.9283], ["N", 0.7193, 0.8027, 0.21], ["O", 0.6386, 0.3684, 0.7982], ["O", 0.2211, 0.5192, 0.2686], ["O", 0.5202, 0.6554, 0.197], ["Ta", 0.0303, 0.9892, 0.361], ["O", 0.6189, 0.0177, 0.4746], ["Ta", 0.3952, 0.2559, 0.0529], ["O", 0.358, 0.6086, 0.4212], ["O", 0.6297, 0.0853, 0.733], ["O", 0.3867, 0.0882, 0.3992], ["O", 0.6412, 0.4852, 0.0891], ["O", 0.4402, 0.781, 0.76], ["Ta", 0.3183, 0.4494, 0.3952], ["Si", 0.1112, 0.2071, 0.9633], ["O", 0.043, 0.8625, 0.4864], ["O", 0.9911, 0.2431, 0.0245], ["Ta", 0.908, 0.2344, 0.5146], ["Ta", 0.8975, 0.7653, 0.4987], ["O", 0.9278, 0.72, 0.337], ["Ta", 0.8971, 0.1048, 0.8767], ["O", 0.863, 0.0313, 0.7353], ["N", 0.5487, 0.7332, 0.4943], ["Ta", 0.2169, 0.8522, 0.147], ["O", 0.5068, 0.6454, 0.9506], ["O", 0.8392, 0.6044, 0.0977], ["Ta", 0.5968, 0.3118, 0.5007], ["O", 0.4563, 0.5741, 0.6551], ["O", 0.0738, 0.3796, 0.1864], ["N", 0.6067, 0.2228, 0.3591], ["O", 0.4275, 0.0184, 0.6609], ["O", 0.8309, 0.4432, 0.6978], ["Ta", 0.7911, 0.9946, 0.1538], ["Ta", 0.1735, 0.324, 0.6856], ["O", 0.9659, 0.0891, 0.4931], ["O", 0.0758, 0.1395, 0.2623], ["Si", 0.5743, 0.7901, 0.1927], ["O", 0.2496, 0.1854, 0.6063], ["Ta", 0.4126, 0.7657, 0.4009], ["Si", 0.5361, 0.9801, 0.7463], ["O", 0.5136, 0.2601, 0.6316], ["Si", 0.7761, 0.3806, 0.8141], ["Ta", 0.2969, 0.034, 0.5616], ["Ta", 0.1889, 0.6684, 0.9549], ["O", 0.6401, 0.0338, 0.1985], ["O", 0.6208, 0.8802, 0.688], ["O", 0.688, 0.4466, 0.5212], ["O", 0.0599, 0.0768, 0.9179], ["Ta", 0.4821, 0.3088, 0.7954], ["O", 0.4693, 0.3963, 0.4267], ["N", 0.23, 0.256, 0.0502], ["Ta", 0.3018, 0.5441, 0.6915], ["O", 0.834, 0.6126, 0.5196], ["N", 0.295, 0.8114, 0.9923], ["O", 0.0227, 0.296, 0.6147], ["O", 0.4234, 0.1579, 0.1876], ["Si", 0.7769, 0.4815, 0.0656], ["O", 0.3148, 0.5803, 0.0632], ["O", 0.2645, 0.2941, 0.3196], ["O", 0.795, 0.0423, 0.9814], ["O", 0.3365, 0.8716, 0.4907], ["O", 0.6892, 0.6209, 0.6907], ["O", 0.8342, 0.381, 0.1496], ["O", 0.244, 0.4286, 0.5349], ["O", 0.1217, 0.7592, 0.8224], ["O", 0.2992, 0.6127, 0.8368], ["O", 0.4687, 0.3919, 0.9597], ["O", 0.1066, 0.7375, 0.0821], ["O", 0.3893, 0.3993, 0.1548], ["O", 0.1899, 0.9505, 0.6544]]}, "run_times": ["r²SCAN and HSE06 on the channel's crystal in our DFT code (8 atoms): 120 s on 16 vCPUs (Intel Xeon).", "melt, quench and vibrations of the glass with PET-MAD, 6 runs (102 atoms): 837 to 2,651 s each on 4 vCPUs (AMD EPYC, Intel Xeon).", "r²SCAN relaxation of the glass in our DFT code, 6 runs (102 atoms): 192 to 663 s each on 16 vCPUs (AMD EPYC, Intel Xeon).", "levels of the glass in our DFT code, once with HSE06 and twice with dielectric-dependent PBE0, 6 runs (102 atoms): 224 to 734 s each on 16 vCPUs (AMD EPYC, Intel Xeon).", "melt and quench of the insulator on the channel with PET-MAD, 10 runs (218 atoms): 1,091 to 1,811 s each on 16 vCPUs (AMD EPYC).", "r²SCAN relaxation of the stack in our DFT code, 10 runs (218 atoms): 218 to 512 s each on 16 vCPUs (AMD EPYC, Intel Xeon)."]}